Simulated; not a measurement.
{"formula": "Sr2MgMoO6", "space_group": "I4/m", "property": "lattice thermal conductivity", "of": {"temperature_K": 600}, "method": {"name": "the phonons' Boltzmann equation with three-phonon, four-phonon and isotope scattering, and wave-like tunnelling between branches, on forces from r²SCAN", "program": "The DFT code, phono3py 4.13 and FourPhonon 1.3, with our own scripts for the force constants", "known_error": "In our tests near 300 K, some in PBEsol, crystals that were too anharmonic for this method or had imaginary modes came out at 0.3 to 4 times the measured value."}, "notes": ["An element's sites are numbered in the order in which the structure lists them.", "Wavevectors q are in the reciprocal axes of the conventional cell.", "The remaining notes are on the crystal's structure and ground state.", "A measured crystal that otherwise matches it is reported with a distortion to a lower symmetry, which the calculated one lacks.", "The gap in r²SCAN is typically 20 to 30% too narrow, by our tests."], "caution": "Some of these results are doubtful; see the notes after them.", "values": {"conductivity_W_per_m_K": null}, "structure": {"cell": {"a": 5.559, "c": 7.96}, "sites": [["Sr", "4d", 0, 0.5, 0.25], ["Mg", "2a", 0, 0, 0], ["Mo", "2b", 0, 0, 0.5], ["O", "4e", 0, 0, 0.259], ["O", "8h", 0.2239, 0.2946, 0]], "relaxed_in": "r²SCAN", "starting_structure": "a calculated one from the Materials Project"}, "ground_state": {"method": "r²SCAN", "program": "dft", "energy_above_hull_meV_per_atom": 0, "magnetic_order": "none"}, "notes_on_the_results": {"notes": ["The conductivity isn't settled, since at 600 K the calculated widths of its phonons are on average 8.9% of their frequencies, and we trust this perturbation theory only up to 8%. The fitted force constants give no imaginary phonon.", "The solution itself came to 1.67 W/(m K), as a mean over directions. That and the figures below may be far off, and count as no values. In our tests, crystals that were too anharmonic mostly came out at 0.4 to 0.9 times their measured conductivities, but CuI at 4 times. The force constants were fitted to the forces in 128 randomly displaced supercells, with Born charges found by perturbation theory with r²SCAN.", "By direction, the solution came to 1.60 W/(m K) in the plane of a and b, and 1.81 along c.", "The heat capacity is 3.14 MJ/(m³ K). In displacements as large as classical thermal motion's, the cubic forces are 19% of the harmonic ones. The strongest bonds set that figure, which says little of a loosely held atom. Over all the modes, most of which carry little heat, the phonons' widths are on average 8.9% of their frequencies. Four-phonon collisions make 26% of the scattering of those that carry the heat.", "Half of the heat is carried by phonons below 134 cm⁻¹, and nine tenths below 398, in a spectrum that reaches 820 and whose widest gap runs from 489 to 557. Half is carried by free paths of over 0.86 nm, in modes that hold 6.7% of the heat capacity. Half is carried by phonons that are faster than 2.6 km/s, and half by those that live longer than 0.39 ps. These medians follow whichever modes still carry the heat, so more scattering can raise them.", "By frequency, in steps of 100 cm⁻¹ from zero, the shares of the heat are 43, 21, 9, 16, 4 and 3%, with 3% above 600. By branch, counted from the lowest at each wavevector, the first 6 carry 11, 22, 7, 6, 2 and 2%, and the other 24 together 50%.", "These are the 8 modes with the largest shares of the heat on this mesh of 810 wavevectors, each with its number of equivalent wavevectors, its frequency, speed and lifetime, and their joint share: branch 2 at q = (1/9, 0, 0), ×4, 26 cm⁻¹, 3.7 km/s, 12 ps, 4.9%; branch 3 at q = (0, 0, 1/5), ×2, 57 cm⁻¹, 6.3 km/s, 3.1 ps, 2.4%; branch 2 at q = (1/9, 0, 1/5), ×8, 40 cm⁻¹, 3.4 km/s, 3.1 ps, 2.1%; branch 2 at q = (1/9, 1/9, 1/5), ×8, 48 cm⁻¹, 3.5 km/s, 2.9 ps, 1.8%; branch 4 at q = (1/9, 1/9, 0), ×4, 63 cm⁻¹, 6.2 km/s, 1.7 ps, 1.6%; branch 1 at q = (1/9, 0, 1/5), ×8, 39 cm⁻¹, 3.2 km/s, 2.7 ps, 1.6%; branch 2 at q = (1/9, 1/9, 0), ×4, 37 cm⁻¹, 3.7 km/s, 4.5 ps, 1.6%; branch 3 at q = (1/9, 0, 0), ×4, 46 cm⁻¹, 6.7 km/s, 1.1 ps, 1.4%. The modes nearest Γ also stand for the longer waves that the mesh misses, so their shares, and those of the lowest frequencies, depend on the mesh. The four-phonon rates are sampled at random, so the lifetime and share of a mode that is scattered mostly that way can be far off.", "It would be 27% higher without four-phonon scattering, the same with one isotope of each element, and 1% lower by relaxation times, which treat every collision as resisting the flow. Tunnelling between modes gives 42% of it, or 0.70 W/(m K), which is left out of the shares of the heat above. Our own correction for the longest sound waves, which phono3py's mesh samples poorly, gives 5% of the conductivity. In grains of 100 nm, whose walls scatter every phonon, it is 1.62 W/(m K), or 97% as much. Of the heat in those grains, tunnelling aside, half is carried below 150 cm⁻¹ and nine tenths below 409, and the lowest three branches carry 38%. With the bulk crystal's tunnelling, the conductivity within such a grain is 1.55 W/(m K) along a, 1.55 along b and 1.77 along c. Tunnelling isn't calculated again for the mean values without four-phonon scattering, with one isotope of each element and in grains, but is held at 0.70 W/(m K).", "By the fitted force constants, the lowest optical mode at Γ is 50 cm⁻¹, with 94% of its kinetic energy on O (51% on O1 and 43% on O2); and the lowest mode of the waves that double the cell, at q = (1/2, 1/2, 0), is 47 cm⁻¹, with 73% of its kinetic energy on O (37% on O1 and 36% on O2) and 27% on Sr.", "At 600 K its phonons are strongly damped. Heat then also shifts their frequencies, which is left out, and can change the value by a third or more.", "A separate calculation of its harmonic spectrum, by frozen waves, found no imaginary mode at its own wavevectors."]}, "run_times": {"this_property": ["Drawing of randomly displaced supercells: 1 s on 4 vCPUs (AMD EPYC).", "r²SCAN single point, 118 runs: from 11 s (30 atoms, 9 k-points) to 32 s (50 atoms, 2×2×2 k-mesh) on 4 vCPUs (AMD EPYC), summing to 40 min.", "r²SCAN single point, 14 runs (50 atoms): from 9 s to 11 s (both of those: 9 k-points) on 16 vCPUs (AMD EPYC), summing to 2.3 min.", "r²SCAN DFPT permittivity and Born charges with their ground state (10 atoms, 5×5×5 k-mesh, further k-points of its own for the field's response): 8 s on 16 vCPUs (AMD EPYC).", "phono3py and FourPhonon, phonon Boltzmann transport with three-phonon scattering and randomly sampled four-phonon processes, after a fit of force constants to given forces (10 atoms, 810 three-phonon q-points): 3.3 min on 16 vCPUs (AMD EPYC).", "Together these used 4.2 vCPU-hours."]}}